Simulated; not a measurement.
{"formula": "La6GeP2S3", "space_group": "C2/m", "property": "Bader charges", "method": {"name": "r²SCAN+rVV10, with Bader's analysis of the density", "program": "our DFT code", "known_error": "In our tests on over 100 crystals, our DFT code's and VASP's mean charges of an element differed by 0.01 e in the median, and by about 0.3 e at most, in perchlorates, where our DFT code's match a calculation with all the electrons."}, "notes": ["Sites are numbered by element in the order of the structure's list, and are given only where an element's atoms differ by 0.05 e or more.", "A Bader charge is not an oxidation state: in a salt it's usually smaller, and in an alloy it also counts how the atoms share the space.", "Our own script averages the atoms' charges, and gives any maximum of the density on a bond between two like atoms of a non-metal or metalloid to those atoms.", "Electrons between the atoms, as in an electride, count as an atom's unless the density has a maximum there."], "values": {"mean_charges_e": {"La": 1.64, "Ge": -1.84, "P": -1.81, "S": -1.47}, "charges_of_unlike_sites_e": {"La1": 1.64, "La2": 1.68, "La3": 1.6}, "mean_basin_volumes_Å3": {"La": 22.8, "Ge": 34.4, "P": 32.1, "S": 29.8}}, "structure": {"cell": {"a": 18.487, "b": 4.251, "c": 8.48, "beta": 103.08}, "sites": [["La", "4i", 0.1665, 0, 0.0868], ["La", "4i", 0.168, 0, 0.5798], ["La", "4i", 0.4989, 0, 0.7491], ["Ge", "2a", 0, 0, 0], ["P", "4i", 0.3321, 0, 0.6649], ["S", "2c", 0, 0, 0.5], ["S", "4i", 0.333, 0, 0.168]], "relaxed_in": "r²SCAN+rVV10", "starting_structure": "a calculated one from the Alexandria database"}, "ground_state": {"method": "r²SCAN+rVV10", "program": "our DFT code", "energy_above_hull_meV_per_atom": 11, "magnetic_order": "none"}, "run_times": {"this_property": ["Our DFT code, r²SCAN+rVV10 single point with Bader charges (12 atoms, 288 k-points): 24 s on 16 vCPUs (AMD EPYC)."]}}